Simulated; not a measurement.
{"material": "amorphous SiO₂/largely crystalline HfO₂ with an oxide layer of Ta, at 3.6×10¹⁴ cations/cm²", "family": "thinner and thicker dipole layers between amorphous silica and largely crystalline hafnia", "design": {"dopant": "Ta", "codopant": null, "share": 50, "cations": 4}, "added_cations_1e14_per_cm2": {"Ta": 3.63}, "method": "Learned potentials made this structure. NEP89 quenched the two films, and PET-MAD relaxed them, and then, with every mass set to 25 u, melted the middle of the stack at 5000 K, held it at 3200 K for 4.5 ps, cooled it to 1400 K in 9 ps and then to 100 K, and relaxed it. r²SCAN at 500 eV (PAW, Γ point, dipole correction) then relaxed it for up to 12 steps, towards 0.12 eV/Å. Atoms tagged 0 stayed where the potentials put them, and those tagged 2 moved as one body. The undoped stacks' and crystalline oxides' values were calculated beforehand in the DFT code, with the same PAW files. A threshold shift is the vacuum step of a blank, which is the same stack with a layer of HfO₂, less this stack's. The blank's layer has as many cations as this one. What HSE06 adds to the blank is taken from a blank with eight. No cell was tested for whether bonds still join the silica to the hafnia.", "check_against_measurements": "At this dose the method failed its check. With La, Al and Y, mean shifts from the blank were 0.165 V off, where predicting no shift gives 0.166, though the three came out in the measured order. From the stack with no layer, which wasn't the check's zero, they were 0.05 V off. The measured values were interpolated or scaled from other doses, and the other elements and quantities are unchecked at this one. Measured with Ta alone, in other stacks: about +0.1 V from a cap of unknown dose (Sato et al., VLSI Symposium 2008).", "limits": "There is no silicon channel, gate metal or fixed charge, and the layer was put at the interface by hand. The potentials have no explicit long-range electrostatics. PET-MAD's energies favour large dipoles more than r²SCAN's do, so it probably exaggerates differences between layers. The slab's free faces can set its gap. The melt's height is fixed by an assumed volume for each oxide, which the added thickness mostly repeats.", "note": "This is one small glass. Its step scatters from glass to glass by 0.6 to 1.2 V, depending on the layer, so only the mean of many is a prediction. A state's shares are as the DFT code divides it among the atoms, and another division would give other shares.", "zero_of_the_shifts": "The blank only adds HfO₂ to HfO₂, which should shift nothing, yet its vacuum step lies 0.21 ± 0.05 V from that of the stack with no layer, for an unknown cause. So the zero of these shifts is unsure by about that much, and those from the blank were mostly more negative than the measured ones.", "threshold_shift_of_all_cells_V": {"mean": -0.264, "standard_error": 0.068, "cells": 128, "mean_from_the_stack_with_no_layer": -0.051}, "r2SCAN": {"vacuum_step_hafnia_less_silica_eV": -0.122, "slab_gap_eV": 3.334, "highest_filled_state_shares": {"O": 0.94, "Si": 0.0, "Hf": 0.06, "Ta": 0.0}, "lowest_empty_state_shares": {"O": 0.35, "Si": 0.01, "Hf": 0.23, "Ta": 0.41}, "threshold_shift_V": -1.258, "largest_force_left_eV_per_angstrom": 0.104, "dopants": {"Ta": {"effective_coordination_number": 5.04, "oxygen_bond_angstrom": 1.942, "share_of_its_oxygens_on_Si": 0.2, "share_of_its_oxygens_on_Hf": 0.75}}, "Si_O_Si_bridges": 45, "oxygens_on_one_Si": 6, "O_O_bonds": 0}, "structure_from_the_learned_potentials": {"cell_angstrom": [10.5, 10.5, 28.0], "elements": "O O Si O O O O O O O Si O O O Si Si O O Si Si O O Si Si O O Si O Si Si O Si Si Si Si Si O Si Si O Si O Si O O O O O Si O O O O O O Si O O O O O O O Si O O Si O O O O O Hf O O Hf O O O O O Hf Hf Hf O Hf O O O O Hf O O O Hf O O Hf Hf O O O O O O O Hf O O O Hf Hf Hf O O O O O O O O Hf O O O Hf Hf Hf O Hf O Hf O O Hf O O O O Hf Hf Hf O O Ta O Ta O Ta O O O O O O O Ta O", "tags": "01011101001011010000100101111100011100000000010100001111011111011111100021121221221111222221221111221121121221112112212122112112122221121122122111111111111111", "positions_angstrom": [[8.918, 8.432, 8.261], [3.483, 0.026, 12.168], [9.775, 1.052, 7.027], [8.066, 10.249, 9.941], [9.952, 7.68, 12.508], [5.736, 0.181, 10.919], [4.837, 8.443, 7.859], [10.151, 3.915, 13.951], [6.283, 1.078, 8.474], [0.777, 1.049, 6.44], [8.331, 7.771, 12.529], [5.702, 6.305, 5.43], [0.901, 0.579, 11.093], [7.959, 7.894, 10.916], [7.134, 6.383, 6.302], [1.851, 10.319, 12.144], [3.78, 4.45, 5.175], [2.109, 9.531, 5.315], [1.842, 8.138, 6.156], [5.511, 2.351, 7.829], [7.172, 7.676, 16.698], [2.535, 3.349, 7.129], [4.111, 5.93, 5.826], [8.575, 3.397, 10.305], [6.579, 3.515, 7.606], [1.733, 8.707, 11.981], [0.384, 1.533, 9.875], [3.334, 6.061, 11.677], [0.528, 7.85, 11.319], [8.767, 8.815, 9.804], [4.159, 5.885, 7.45], [8.142, 3.76, 7.328], [2.794, 3.078, 8.698], [1.049, 4.64, 13.776], [2.09, 5.285, 10.991], [7.265, 5.052, 12.584], [8.94, 2.442, 6.727], [2.239, 0.499, 6.013], [9.228, 8.556, 6.67], [8.087, 7.658, 5.901], [5.133, 6.892, 8.293], [8.111, 5.044, 6.303], [3.501, 2.99, 5.864], [4.367, 2.756, 8.898], [4.866, 2.257, 6.354], [10.034, 2.723, 10.575], [2.849, 6.98, 5.507], [5.002, 6.588, 9.824], [3.508, 9.333, 8.188], [3.264, 0.193, 7.294], [6.653, 6.576, 7.845], [2.259, 8.384, 7.725], [7.647, 8.892, 13.478], [10.325, 8.8, 10.234], [8.182, 4.564, 11.336], [4.474, 9.717, 11.144], [0.204, 7.961, 6.213], [2.447, 4.375, 9.694], [7.43, 2.245, 10.462], [5.816, 5.613, 12.099], [4.878, 8.255, 11.761], [2.188, 4.022, 14.749], [8.663, 4.085, 8.839], [6.878, 0.813, 9.964], [3.579, 9.613, 9.775], [1.475, 4.441, 12.227], [4.797, 6.648, 11.405], [1.787, 1.942, 9.196], [9.892, 2.097, 16.236], [9.102, 10.183, 6.418], [2.8, 1.732, 5.082], [9.939, 0.973, 8.647], [10.33, 8.02, 22.491], [6.853, 2.078, 18.473], [8.861, 4.668, 16.135], [6.83, 2.772, 22.494], [4.149, 2.101, 15.345], [1.583, 4.065, 22.866], [3.33, 1.297, 21.104], [5.037, 5.194, 19.352], [10.328, 9.271, 20.908], [3.33, 2.77, 22.492], [5.559, 1.402, 16.822], [10.332, 8.925, 18.747], [2.294, 3.246, 17.539], [8.531, 6.172, 17.417], [8.58, 1.626, 22.918], [3.33, 6.548, 21.106], [6.831, 6.547, 21.106], [8.578, 9.315, 22.866], [8.58, 5.434, 21.393], [8.61, 7.823, 18.828], [10.331, 6.549, 21.102], [1.579, 1.624, 22.916], [3.239, 0.099, 15.155], [8.476, 10.347, 19.224], [3.815, 0.092, 17.12], [1.034, 1.691, 17.818], [3.33, 8.021, 22.493], [5.08, 1.624, 22.917], [1.723, 0.323, 19.162], [10.156, 10.307, 17.223], [10.33, 1.298, 21.105], [4.85, 3.241, 17.532], [7.928, 6.372, 13.23], [5.081, 6.874, 22.918], [6.636, 9.02, 15.186], [6.829, 9.27, 20.909], [10.329, 4.022, 20.911], [4.903, 7.949, 18.045], [6.855, 9.043, 18.733], [10.436, 0.516, 14.997], [6.831, 8.02, 22.493], [1.706, 8.31, 18.572], [9.898, 2.242, 18.718], [5.076, 4.065, 22.866], [8.577, 4.067, 22.868], [0.992, 6.225, 14.281], [6.83, 1.298, 21.106], [7.289, 3.889, 13.702], [8.582, 6.874, 22.918], [5.08, 0.184, 21.393], [10.346, 7.25, 16.939], [7.282, 2.164, 15.986], [3.33, 4.021, 20.908], [3.129, 4.551, 18.85], [6.595, 4.036, 18.815], [1.579, 0.185, 21.39], [3.499, 5.669, 17.124], [5.08, 5.435, 21.393], [5.079, 9.315, 22.866], [8.579, 0.186, 21.393], [6.83, 4.02, 20.91], [1.585, 5.444, 19.349], [3.378, 9.369, 18.722], [1.578, 9.315, 22.864], [1.677, 1.052, 15.973], [8.328, 5.086, 19.08], [3.33, 9.269, 20.909], [10.33, 2.771, 22.494], [8.556, 1.292, 17.701], [1.579, 5.435, 21.393], [1.579, 6.874, 22.918], [5.161, 7.691, 15.123], [5.194, 6.561, 16.625], [1.547, 0.302, 13.662], [0.776, 7.73, 15.385], [5.305, 10.459, 15.001], [8.624, 3.175, 14.904], [9.076, 1.458, 13.978], [2.345, 8.727, 15.495], [6.974, 10.232, 17.023], [4.906, 5.021, 15.235], [5.224, 10.275, 19.281], [1.022, 6.474, 10.639], [6.571, 5.385, 17.238], [3.665, 3.857, 15.915], [10.112, 9.003, 14.791]]}, "structure_after_r2SCAN": {"cell_angstrom": [10.5, 10.5, 28.0], "elements": "O O Si O O O O O O O Si O O O Si Si O O Si Si O O Si Si O O Si O Si Si O Si Si Si Si Si O Si Si O Si O Si O O O O O Si O O O O O O Si O O O O O O O Si O O Si O O O O O Hf O O Hf O O O O O Hf Hf Hf O Hf O O O O Hf O O O Hf O O Hf Hf O O O O O O O Hf O O O Hf Hf Hf O O O O O O O O Hf O O O Hf Hf Hf O Hf O Hf O O Hf O O O O Hf Hf Hf O O Ta O Ta O Ta O O O O O O O Ta O", "tags": "01011101001011010000100101111100011100000000010100001111011111011111100021121221221111222221221111221121121221112112212122112112122221121122122111111111111111", "positions_angstrom": [[8.918, 8.432, 8.261], [3.458, 0.028, 12.148], [9.775, 1.052, 7.027], [8.051, 10.229, 9.929], [9.969, 7.636, 12.455], [5.725, 0.19, 10.919], [4.837, 8.443, 7.859], [10.083, 3.79, 13.863], [6.283, 1.078, 8.474], [0.777, 1.049, 6.44], [8.346, 7.721, 12.504], [5.702, 6.305, 5.43], [0.892, 0.562, 11.063], [7.962, 7.851, 10.891], [7.134, 6.383, 6.302], [1.834, 10.28, 12.097], [3.78, 4.45, 5.175], [2.109, 9.531, 5.315], [1.842, 8.138, 6.156], [5.511, 2.351, 7.829], [7.086, 7.541, 16.583], [2.535, 3.349, 7.129], [4.111, 5.93, 5.826], [8.577, 3.393, 10.305], [6.579, 3.515, 7.606], [1.76, 8.673, 11.881], [0.385, 1.538, 9.868], [3.322, 6.041, 11.665], [0.534, 7.824, 11.262], [8.756, 8.798, 9.803], [4.159, 5.885, 7.45], [8.142, 3.76, 7.328], [2.794, 3.078, 8.698], [0.974, 4.538, 13.715], [2.078, 5.271, 10.969], [7.254, 5.028, 12.578], [8.94, 2.442, 6.727], [2.239, 0.499, 6.013], [9.228, 8.556, 6.67], [8.087, 7.658, 5.901], [5.133, 6.892, 8.293], [8.111, 5.044, 6.303], [3.501, 2.99, 5.864], [4.367, 2.756, 8.898], [4.866, 2.257, 6.354], [10.04, 2.729, 10.564], [2.849, 6.98, 5.507], [4.994, 6.585, 9.821], [3.508, 9.333, 8.188], [3.264, 0.193, 7.294], [6.653, 6.576, 7.845], [2.259, 8.384, 7.725], [7.63, 8.839, 13.421], [10.316, 8.797, 10.208], [8.161, 4.565, 11.313], [4.464, 9.724, 11.139], [0.204, 7.961, 6.213], [2.454, 4.376, 9.669], [7.445, 2.231, 10.458], [5.821, 5.641, 12.102], [4.853, 8.259, 11.748], [2.119, 3.893, 14.663], [8.663, 4.085, 8.839], [6.877, 0.806, 9.967], [3.579, 9.626, 9.765], [1.434, 4.407, 12.166], [4.781, 6.648, 11.406], [1.79, 1.941, 9.188], [9.824, 1.989, 16.162], [9.102, 10.183, 6.418], [2.8, 1.732, 5.082], [9.939, 0.973, 8.647], [10.214, 7.888, 22.397], [6.76, 1.961, 18.385], [8.784, 4.52, 16.074], [6.714, 2.64, 22.399], [4.066, 1.974, 15.278], [1.467, 3.933, 22.771], [3.214, 1.165, 21.01], [4.934, 5.085, 19.26], [10.212, 9.139, 20.813], [3.214, 2.639, 22.397], [5.469, 1.274, 16.761], [10.209, 8.806, 18.662], [2.21, 3.134, 17.445], [8.438, 6.041, 17.338], [8.464, 1.494, 22.824], [3.214, 6.416, 21.012], [6.715, 6.415, 21.011], [8.462, 9.183, 22.771], [8.464, 5.303, 21.299], [8.487, 7.706, 18.744], [10.215, 6.417, 21.008], [1.463, 1.492, 22.822], [3.162, -0.025, 15.098], [8.366, 10.223, 19.132], [3.732, -0.024, 17.048], [0.937, 1.597, 17.733], [3.214, 7.889, 22.399], [4.964, 1.493, 22.823], [1.616, 0.205, 19.058], [10.032, 10.188, 17.122], [10.213, 1.166, 21.011], [4.763, 3.125, 17.451], [7.967, 6.323, 13.222], [4.965, 6.743, 22.823], [6.565, 8.916, 15.11], [6.713, 9.138, 20.815], [10.213, 3.89, 20.817], [4.801, 7.834, 17.93], [6.742, 8.917, 18.659], [10.358, 0.37, 14.941], [6.715, 7.888, 22.398], [1.586, 8.206, 18.471], [9.794, 2.123, 18.633], [4.96, 3.934, 22.772], [8.46, 3.935, 22.773], [0.911, 6.108, 14.233], [6.714, 1.166, 21.012], [7.237, 3.827, 13.646], [8.466, 6.742, 22.824], [4.964, 0.052, 21.298], [10.245, 7.126, 16.899], [7.199, 2.034, 15.898], [3.214, 3.889, 20.814], [3.023, 4.454, 18.753], [6.482, 3.916, 18.732], [1.463, 0.053, 21.296], [3.424, 5.546, 17.017], [4.964, 5.303, 21.299], [4.963, 9.183, 22.772], [8.462, 0.054, 21.298], [6.714, 3.888, 20.816], [1.48, 5.33, 19.246], [3.266, 9.244, 18.629], [1.462, 9.183, 22.77], [1.59, 0.916, 15.918], [8.209, 4.975, 18.998], [3.214, 9.137, 20.814], [10.214, 2.639, 22.399], [8.463, 1.172, 17.617], [1.463, 5.303, 21.299], [1.463, 6.743, 22.824], [5.105, 7.571, 15.0], [5.126, 6.441, 16.504], [1.473, 0.18, 13.614], [0.72, 7.593, 15.372], [5.214, 10.327, 14.92], [8.559, 3.042, 14.838], [9.009, 1.319, 13.914], [2.284, 8.601, 15.46], [6.875, 10.1, 16.942], [4.835, 4.901, 15.143], [5.115, 10.156, 19.188], [1.025, 6.454, 10.572], [6.483, 5.257, 17.146], [3.591, 3.734, 15.839], [10.06, 8.852, 14.742]]}, "run_times": ["melt and quench of 2 cells with the learned potential PET-MAD, 64 runs (158 atoms): 1,997 to 5,531 s each on 4 vCPUs (AMD EPYC, Intel Xeon).", "r²SCAN relaxation, 128 runs (158 atoms): 118 to 1,079 s each on 16 vCPUs (AMD EPYC, Intel Xeon).", "HSE06 single point, 4 runs (158 atoms): 459 to 984 s each on 16 vCPUs (AMD EPYC, Intel Xeon)."]}